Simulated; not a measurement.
{"formula": "NdPaO4", "space_group": "R-3m", "property": "relaxed structure and formation energy", "method": {"name": "r²SCAN", "program": "Our DFT code, and our DFT code for spin–orbit coupling", "known_error": "On compounds of Pa to Cm in our tests, with or without rVV10, it missed over 50 measured formation enthalpies by 0.07 to 0.08 eV per atom and 147 volumes by 2.2% on average. Its competing phases and elements may have used any of our builds. Put on one zero, their energies agreed within 0.13 meV per atom in nine of ten, but about one magnetic run in fifty ended in another state."}, "notes": ["A learned potential took the relaxation's first steps, and DFT finished it. No distortion of lower symmetry was looked for, except any that an order of spins or orbitals brings, so the crystal may be unstable against one.", "The values with spin–orbit coupling rest on a further run, with no atom moved. All the others leave it out. With Pa to Cm we haven't tested the coupling's effect on the formation energy against measurement, and it can differ much between functionals and between programs.", "The hull is built from a list of measured and predicted phases of these elements, in the same method. Most of those were relaxed by a learned potential and then loosely by DFT, which in a few left the potential's cell as it was.", "A label such as O1 counts that element's sites, in the structure's order.", "The formation energy is relative to double hcp Nd, tetragonal Pa and O₂ molecules.", "Few compounds of Pa have been made, so a missing competing phase is likelier than usual.", "Nd is calculated as trivalent, with its 4f electrons held in the core, so their moment and levels are left out. Its PAW file is pslibrary's, regenerated with an added f projector that was set by agreement with VASP.", "Protactinium has no stable isotope, so this crystal is radioactive.", "Where empty 5f levels set the gap, that in r²SCAN can be far narrower than a hybrid functional's, and we haven't tested it against measurement.", "With spin–orbit coupling a gap in r²SCAN is usually too narrow, so it needn't be nearer the real one than the gap without."], "structure": {"cell": {"a": 3.909, "c": 18.727}, "sites": [["Nd", "3a", 0, 0, 0], ["Pa", "3b", 0, 0, 0.5], ["O", "6c", 0, 0, 0.1332], ["O", "6c", 0, 0, 0.384]], "relaxed_in": "r²SCAN", "before_relaxation": {"source": "a calculated one from the Alexandria database", "space_group": "R-3m", "cell": {"a": 3.925, "c": 18.795}, "sites": [["Nd", "3a", 0, 0, 0], ["Pa", "3b", 0, 0, 0.5], ["O", "6c", 0, 0, 0.1332], ["O", "6c", 0, 0, 0.3838]]}}, "values": {"formation_energy_eV_per_atom": -3.957, "energy_above_hull_meV_per_atom": 0, "band_gap_eV": 3.68, "gap_is_direct": false, "least_direct_gap_eV": 3.79, "density_g_per_cm3": 8.83, "volume_Å3_per_atom": 13.76, "magnetic_order_without_4f_moments": "none", "formation_energy_with_spin_orbit_eV_per_atom": -3.973, "band_gap_with_spin_orbit_eV": 3.52, "least_direct_gap_with_spin_orbit_eV": 3.61, "dimensions_of_bonding": 3, "is_polar": false, "nearest_neighbours_Å": {"Pa–O": 2.17, "Nd–O": 2.45}, "neighbours": {"Nd": "8 O (6 at 2.45 and 2 at 2.49 Å) [NdO₈ cube]", "Pa": "8 O (2 at 2.17 and 6 at 2.34 Å) [PaO₈ cube]", "O1": "3 Pa at 2.34 Å and 1 Nd at 2.49 Å", "O2": "1 Pa at 2.17 Å and 3 Nd at 2.45 Å"}, "shortest_distances_of_other_pairs_Å": {"Nd–Pa": 3.85, "Nd–Nd": 3.91, "Pa–Pa": 3.91}, "lowest_mixture_of_other_formulas": [{"formula": "Nd3Pa2O10", "space_group": "C2/m", "share_of_atoms": 0.625, "formation_energy_eV_per_atom": -3.705, "structure_is_by_analogy": true}, {"formula": "NdPa2O6", "space_group": "P-3m1", "share_of_atoms": 0.375, "formation_energy_eV_per_atom": -3.916, "structure_is_from": "Alexandria"}], "energy_above_that_mixture_meV_per_atom": -173}, "notes_on_the_results": {"notes": ["Through its 8 O, Nd shares edges with 6 Nd and 6 Pa. Through its 8 O, Pa shares edges with 6 Nd and 6 Pa.", "Another structure of this formula, one from the Materials Project in space group I4_1/amd, lies 23 meV per atom above the crystal.", "The relaxed crystal is itself among the listed phases, one from Alexandria.", "Formation energies here have false steps from one lanthanide to the next. In our tests against measurement, and relative to La₂O₃, the sesquioxides in plain r²SCAN are bound too weakly by 0.4 eV for each Pr, 0.25 for Nd and 0.1 for Sm, and too strongly for Tb to Tm. The steps are smaller in alloys. The energy above the hull mostly cancels these steps. These calculations overstate the lanthanides' contraction. In our r²SCAN tests against measured cells, insulators' volumes were typically 2% too large with Pr or Nd and 1 to 2% too small with Dy to Tm, against 0.5% too large with Y, La or Lu.", "No moments survive from a start with parallel spins.", "The band gap is indirect, from a point near k = (0.24, 0, 0.91) to the zone-boundary point k = (0.5, 0, 0.5). The least direct gap lies at the zone-boundary point k = (0.5, 0, 0.5). Here k is in the reciprocal axes of the conventional cell.", "The earlier builds can't add it with PAW files that hold 4f electrons in the core. The two runs' gaps are 3.54 eV with the coupling and 3.70 eV without it, and the gap that is given adds that change to the ground state's own."]}, "run_times": {"relaxation_and_ground_state": ["The learned potential PET-OMat, first guess at the structure, which DFT may not use (6 atoms): 11 s on 4 vCPUs (Intel Xeon).", "Our DFT code, r²SCAN single point, 2 runs (6 atoms): 9 s (500 k-points) and 14 s (108 k-points, spin-polarised) on 4 vCPUs (Intel Xeon).", "Our DFT code, r²SCAN relaxation (6 atoms, 108 k-points, 5 steps): 10 s on 4 vCPUs (Intel Xeon).", "Our DFT code, r²SCAN single point with band energies, 2 runs (6 atoms, 108 k-points): 10 s (bands at 16 k-points) and 15 s (bands at 90 k-points) on 4 vCPUs (Intel Xeon).", "Our DFT code, r²SCAN single point with band energies (6 atoms, 108 k-points, bands at 11 k-points): 18 s on 4 vCPUs (Intel Xeon).", "Our DFT code, r²SCAN+SOC single point with band energies (6 atoms, 108 k-points, bands at 11 k-points, with a search for the band edges over many further k-points): 21 s on 4 vCPUs (Intel Xeon).", "Together these used 7.2 vCPU-minutes."]}}